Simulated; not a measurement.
{"formula": "Ti5Si2C3", "space_group": "R-3m", "property": "surface energy and work function", "of": {"face": "(0 0 0 1)", "terminations": ["Ti, with C at 1.11 Å beneath it as cut", "Si, with Ti at 2.03 Å and C at 3.20 Å beneath it as cut"]}, "method": {"name": "r²SCAN on a slab", "program": "dft", "known_error": "In our r²SCAN tests, work functions were 0.2 eV too low on average and up to 0.7 (37 faces of 16 crystals), and five elements' mean surface energies within 21% of measurement; compounds' are untested."}, "notes": ["The surface stress is rough: in our test on one face of a metal, it went from 0.8 to 1.9 N/m with the mesh and the thickness.", "The cut breaks 37.0 Ti–Si (2.69 Å) bonds per nm², for the two new faces together.", "The slab's two sides differ, so its energy and stress are their means, and any pair of numbers is in the order of the terminations.", "The slab is bare and stoichiometric. A learned potential (PET-OMat) chose its cut and starting positions, from which r²SCAN relaxed it, with its middle held. A reconstruction may have been missed, and no other thickness was tried."], "structure": {"cell": {"a": 3.06, "c": 45.691}, "sites": [["Ti", "3a", 0, 0, 0], ["Ti", "6c", 0, 0, 0.1921], ["Ti", "6c", 0, 0, 0.2809], ["Si", "6c", 0, 0, 0.0967], ["C", "3b", 0, 0, 0.5], ["C", "6c", 0, 0, 0.3614]], "relaxed_in": "r²SCAN", "starting_structure": "a calculated one, made by putting other elements into a structure from the Materials Project or the Crystallography Open Database and relaxing it with the learned potential PET-OMat", "slab": {"atoms": 20, "thickness_A": 15.2, "surface_cell": {"a": 3.06, "b": 5.3, "gamma": 90.0}}}, "values": {"mean_surface_energy_J_per_m2": 2.81, "work_function_eV": [4.72, 5.03], "mean_tensile_surface_stress_averaged_over_directions_N_per_m": -0.3, "outer_atoms_move_out_from_slab_middle_A": [{"Ti": -0.04}, {"Si": 0.07}]}, "ground_state": {"method": "r²SCAN", "program": "dft", "energy_above_hull_meV_per_atom": 13, "magnetic_order": "none"}, "notes_on_the_results": {"notes": ["Relaxing doubles the face's cell.", "Another cut of this face gives 2.81 J/m², as the mean of its two sides."]}, "run_times": {"this_property": ["The learned potential PET-OMat, first guess at the structure, which DFT may not use (10 atoms): 8 s on 4 vCPUs (Intel Xeon).", "The learned potential PET-OMat, screening and relaxations of candidate slabs, 3 runs (at most 112 atoms): from 47 s (1 face) to 5.9 min (14 faces) on 16 vCPUs (AMD EPYC), summing to 8.3 min.", "r²SCAN relaxation in a fixed cell, 2 runs (40 atoms, 36 k-points, cell with vacuum): 34 s (6 steps) and 80 s (5 steps) on 16 vCPUs (AMD EPYC).", "r²SCAN single point, 4 runs: from 23 s (10 atoms, 1,800 k-points) to 95 s (40 atoms, 72 k-points, cell with vacuum) on 16 vCPUs (AMD EPYC), summing to 3.2 min.", "r²SCAN relaxation in a fixed cell (20 atoms, 84 k-points, cell with vacuum, 5 steps): 60 s on 4 vCPUs (AMD EPYC 9R45).", "r²SCAN relaxation in a fixed cell (20 atoms, 84 k-points, cell with vacuum, 5 steps): 20 s on 16 vCPUs (AMD EPYC).", "r²SCAN single point, 2 runs (20 atoms): 79 s (198 k-points, cell with vacuum) and 2.6 min (990 k-points) on 4 vCPUs.", "r²SCAN single point (20 atoms, 198 k-points, cell with vacuum): 32 s on 16 vCPUs (AMD EPYC).", "Together these used 4.1 vCPU-hours.", "These runs were for 4 cuts of its faces together."]}}